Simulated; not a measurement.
{"formula": "Ni2PdPt", "space_group": "Cmmm", "property": "magnetic ground state among collinear orders", "method": {"name": "r²SCAN", "program": "dft", "known_error": "On metals of V to Ni other than oxides and halides in our tests, it told rightly whether a magnet has a net moment or is an antiferromagnet in 82 of 96, made strong magnets' net moments 14% too large on average, and gave moments to 13 of 22 that have no magnetic order. Its competing phases and elements may have used any of our builds. Put on one zero, their energies agreed within 0.13 meV per atom in nine of ten, but about one magnetic run in fifty ended in another state."}, "notes": ["The moments are spins alone, and a site's is that within a sphere whose radius is about 0.4 of its atom's shortest bond.", "The values with spin–orbit coupling rest on a further run, with no atom moved and the spins started along c. All the others leave it out.", "Moments that are too large can reverse the polarisation's sign, as they do in iron.", "In our tests r²SCAN made most magnetic metals' net moments too large, a few by over half. A weak moment can be several times too large, and even a large one may not be real."], "caution": "Some of these results are doubtful; see the notes after them.", "structure": {"cell": {"a": 5.409, "b": 7.162, "c": 2.696}, "sites": [["Ni", "4e", 0.25, 0.25, 0], ["Pd", "2c", 0.5, 0, 0.5], ["Pt", "2d", 0, 0, 0.5]], "relaxed_in": "r²SCAN", "starting_structure": "a calculated one from the Alexandria database"}, "values": {"magnetic_order": "ferromagnetic", "kind_of_order_is_decided_in_this_method": true, "net_moment_μB_per_formula_unit": 2.46, "magnetisation_T": 0.55, "site_moments_μB": {"Ni": 0.97, "Pd": 0.34, "Pt": 0.36}, "spin_polarisation_at_fermi_level_percent": -61, "with_spin_orbit": {"sizes_of_spin_moments_μB": {"Ni": 0.96, "Pd": 0.35, "Pt": 0.35}, "net_spin_moment_μB_per_formula_unit": 2.44}, "without_it_on_the_same_k_points": {"sizes_of_spin_moments_μB": {"Ni": 0.97, "Pd": 0.35, "Pt": 0.36}, "net_spin_moment_μB_per_formula_unit": 2.49}, "list_of_orders": [{"order": "parallel spins", "energy_meV_per_magnetic_atom": 0}, {"order": "spins opposed in none of the Ni–Ni pairs at 2.70 Å and all at 3.58 Å (no moment on Pd and no moment on Pt)", "energy_meV_per_magnetic_atom": 39}, {"order": "spins opposed in all of the Ni–Ni pairs at 2.70 Å and all at 3.58 Å (no moment on Pd and no moment on Pt)", "energy_meV_per_magnetic_atom": 47}, {"order": "spins opposed in half of the Ni–Ni pairs at 2.70 Å and none at 3.58 Å (no moment on Pd and no moment on Pt)", "energy_meV_per_magnetic_atom": 57}]}, "ground_state": {"method": "r²SCAN", "program": "dft", "energy_above_hull_meV_per_atom": 18}, "notes_on_the_results": {"notes": ["By their coarse meshes of k-points, the list's energies can be several meV off.", "The polarisation is averaged over about 0.1 eV, and is negative since it favours the minority spin.", "This is the lowest state found from 12 collinear starts. The list's distances and energies, per Ni, are from rougher runs with fewer k-points, on the structure relaxed from parallel spins. With the two compared states relaxed and with the full k-points, the best other state lies 38 meV per Ni higher. The list leaves out further states, from +68 up."]}}